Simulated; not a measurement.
{"material": "amorphous HfSiO₄", "defect": "interstitial Ru", "method": "These results are calculated by density functional theory, in the hybrid HSE06 unless a key names another functional. The film is modelled by 6 periodic cells, with no surface, which were chosen from 8 for a low energy, a wide gap and few dangling bonds. First the learned potential PET-MAD-S 1.6 quenched them from the melt at about 70 K/ps, with springs to keep hot anions from pairing. r²SCAN then aged each by keeping whichever of over 100 local disturbances lowered it, and r²SCAN+rVV10 relaxed it to zero stress. Plain r²SCAN then relaxed its atoms once more. Each site is a random hollow of a cell. The film only relaxes about the defect, and isn't melted or annealed with it, so an impurity that was there during growth may be bonded otherwise. The search can move the defect by a bond or more, and to another place at each charge. Our plane-wave PAW DFT code relaxed each charge at fixed volume and spin, first in r²SCAN (500 eV) from distorted starts and from the neighbouring charges' structures, and then in HSE06 (450 eV) from the best of those, at Γ. Spin–orbit coupling and zero-point motion are left out. Charged cells have Kumagai and Oba's correction, and vertical levels that of Gake et al., both in our own code, with the film's dielectric constants from perturbation theory in r²SCAN, at Γ in one to three of its cells.", "known_error": "In our tests, mostly on vacancies, H and main-group guests in oxides and nitrides, a site's thermodynamic level in HSE06 moved by 0.05 eV in VASP at the same structures (root mean square), by 0.2 in a cell four times as large, and by 0.2 with 60% more starts, which moved a mean of six sites by 0.1. Most hardly moved, and a few by 1 eV or more. Those starts moved HSE06's vertical levels by 0.4 eV, and formation energies in both HSE06 and r²SCAN by 0.2, apart from two sites in Si₃N₄. Where we compared them, HSE06's gaps of such cells lay from about 1.5 eV under measured ones (SiO₂ and AlN) to about 1 over (Nb₂O₅), so whether a level near an edge is in a real film's gap isn't settled.", "check_against_measurements": "In HSE06, eleven vertical levels in amorphous oxides were 0.9 eV from measured absorption, photoemission and detrapping energies (root mean square), which misses our bar of 0.6, though an absorption also has the attraction that these leave out. The error in a change was 1.2 eV, against 2.1 for predicting none. HSE06's thermodynamic levels in two silicate glasses failed against redox potentials in melts: under 80% of pairs were in order, and changes were worse than predicting none. A melt compensates each charge and these cells don't, and the errors follow the defect's charge, by about 1 eV for each unit.", "definitions": "A level is the Fermi level at which two relaxed charges are equal in energy, whatever barrier lies between them. A vertical level keeps the atoms of its first charge, and has no attraction between electron and hole. Each method's edges are its own highest filled and lowest empty levels of the same cell with nothing added. They can be tail states, and they and the film's own traps can lie on the miscoordinated atoms that a fast quench leaves. U is the level at which a charge gains an electron less that at which it loses one. It is given only at sites where every carrier is on or beside the defect, and the spin on the Ru changes in both steps with no bond between anions made or broken, so its mean needn't be the difference of the mean levels. A carrier counts as spread if under about half of it lies in a sphere of 15 atoms' volume. So small a cell can't hold a shallow, hydrogen-like state. A state with no unpaired electron is spin-restricted. Each method has its own state of each charge, which is the lowest that it found, except that one with a spread carrier has to be 0.7 eV lower to count, and one with a carrier trapped elsewhere 0.5 eV. Charges that weren't tried can be lower, as the film itself can trap further carriers. A bond is any contact within 0.45 Å of the covalent radii's sum that no third atom bridges at over 80°. Formation energies have the Fermi level at the method's own valence edge, and exchange atoms with hcp Ru. They leave out what the glass itself gained, where undoing the defect shows a gain. If the Ru held all the change, its formal valence would be the charge. An atom's spin or share is that in its Voronoi cell.", "charges_tried": ["+3", "+2", "+1", "0"], "charges_left_out_as_too_large_for_the_cell": ["+6", "+5", "+4"], "site": "2 of 6", "place_angstrom": [1.26, 3.46, 4.67], "the_host_cells_atoms_by_number_of_bonds_in_r2scan": {"Hf": {"5": 3, "6": 8, "7": 5, "8": 2}, "O": {"2": 35, "3": 32, "4": 5}, "Si": {"4": 18}}, "structure_before_relaxing_made_from_the_r2scan_host": {"lattice_angstrom": [[11.216, -0.168, -0.146], [-0.168, 11.274, -0.493], [-0.139, -0.49, 11.715]], "positions_angstrom": {"Hf1": [1.93, 1.25, 8.39], "Hf2": [2.91, 9.06, 1.54], "Hf3": [10.09, 8.39, 4.92], "Hf4": [0.16, 4.84, 1.02], "Hf5": [9.53, 5.81, 10.0], "Hf6": [2.87, 10.13, 9.76], "Hf7": [6.29, 4.38, 2.33], "Hf8": [3.73, 6.86, 9.02], "Hf9": [10.75, 9.46, 1.72], "Hf10": [5.75, 0.67, 1.84], "Hf11": [1.45, 8.65, 7.02], "Hf12": [9.83, 2.53, 3.53], "Hf13": [9.43, 9.12, 8.58], "Hf14": [6.83, 5.53, 8.17], "Hf15": [1.08, 7.36, 10.75], "Hf16": [6.08, 7.21, 0.32], "Hf17": [0.97, 0.13, 5.03], "Hf18": [6.47, 8.53, 9.3], "O19": [9.74, 5.62, 2.14], "O20": [7.27, 0.01, 6.18], "O21": [1.06, 9.47, 5.3], "O22": [1.35, 10.7, 2.19], "O23": [5.61, 6.73, 10.04], "O24": [9.31, 8.12, 2.23], "O25": [11.22, 6.27, -0.28], "O26": [7.49, 9.39, 7.6], "O27": [4.58, 8.04, 1.12], "O28": [2.6, 1.83, 1.89], "O29": [9.45, 2.21, 8.17], "O30": [4.78, 4.81, 3.42], "O31": [7.71, 4.03, 3.76], "O32": [6.89, 4.81, 6.34], "O33": [3.09, 2.79, 7.92], "O34": [0.94, 1.02, 6.74], "O35": [7.64, 3.45, 0.33], "O36": [2.51, 5.75, 4.5], "O37": [10.19, -0.3, 8.95], "O38": [7.93, 9.89, 9.94], "O39": [8.47, 1.25, 4.09], "O40": [7.17, 4.47, 9.86], "O41": [9.7, 3.88, 11.03], "O42": [3.83, 0.64, 9.33], "O43": [7.16, 6.43, 2.04], "O44": [5.62, 9.14, 5.75], "O45": [0.48, 1.97, 9.48], "O46": [6.55, 2.37, 5.43], "O47": [9.89, 2.95, 1.48], "O48": [4.76, 4.96, 8.35], "O49": [11.25, 4.01, 7.08], "O50": [0.69, 6.78, 6.68], "O51": [2.0, 0.77, -0.49], "O52": [8.05, 7.11, 8.97], "O53": [5.71, 2.35, 10.27], "O54": [11.26, 1.35, 3.76], "O55": [1.95, -0.84, 8.53], "O56": [7.51, 0.28, 1.08], "O57": [3.42, 7.96, 6.87], "O58": [9.55, 10.2, 0.39], "O59": [0.28, 7.05, 3.86], "O60": [8.51, 6.8, -0.02], "O61": [8.97, 4.82, 8.13], "O62": [2.76, 0.8, 4.42], "O63": [4.92, 6.66, 5.15], "O64": [4.0, 4.26, 5.93], "O65": [10.4, 7.92, 9.88], "O66": [4.52, 8.95, 9.31], "O67": [2.79, 6.28, 10.58], "O68": [2.41, 8.95, 11.32], "O69": [0.91, 8.43, 1.08], "O70": [9.02, 3.35, 5.86], "O71": [3.8, 10.9, 1.83], "O72": [0.2, 5.91, 9.16], "O73": [5.77, 7.29, 7.58], "O74": [6.1, 0.27, 3.76], "O75": [1.98, 8.13, 9.0], "O76": [10.45, 9.96, 3.64], "O77": [1.57, 5.7, 2.08], "O78": [9.32, 1.36, 10.7], "O79": [4.89, 0.57, -0.14], "O80": [2.42, 5.34, 7.86], "O81": [9.3, 6.49, 4.73], "O82": [10.82, 4.25, 3.93], "O83": [3.54, 2.85, -0.38], "O84": [6.97, 9.04, -0.13], "O85": [8.25, 8.99, 5.14], "O86": [5.72, 2.57, 1.97], "O87": [-0.79, 8.85, 7.06], "O88": [5.74, 5.06, 0.31], "O89": [2.63, 7.98, 3.17], "O90": [1.11, 3.29, 0.37], "Si91": [7.08, 0.92, 4.85], "Si92": [2.23, 2.15, 0.32], "Si93": [10.29, 5.73, 3.76], "Si94": [9.19, 3.06, 0.0], "Si95": [7.47, 3.69, 5.36], "Si96": [4.91, 7.8, 6.26], "Si97": [8.21, -0.95, 0.35], "Si98": [8.7, 6.79, 1.59], "Si99": [3.6, 4.21, 7.48], "Si100": [6.42, 3.61, 10.97], "Si101": [4.05, 5.35, 4.75], "Si102": [7.13, 9.71, 6.02], "Si103": [10.17, 1.27, 9.29], "Si104": [1.81, 6.64, 3.36], "Si105": [4.61, 1.87, -1.09], "Si106": [2.7, 0.56, 2.85], "Si107": [0.77, 5.55, 7.69], "Si108": [9.69, 3.58, 7.34], "Ru109": [1.26, 3.46, 4.67]}}, "gap_in_hse06_ev": 6.01, "gap_in_r2scan_ev": 4.84, "levels": [{"charges": "+3/+2", "above_valence_edge_in_hse06_ev": 1.63, "below_conduction_edge_in_hse06_ev": 4.38, "above_valence_edge_in_r2scan_ev": 0.99}, {"charges": "+2/+1", "above_valence_edge_in_hse06_ev": 3.02, "below_conduction_edge_in_hse06_ev": 2.99, "above_valence_edge_in_r2scan_ev": 2.21}, {"charges": "+1/0", "above_valence_edge_in_hse06_ev": 3.43, "below_conduction_edge_in_hse06_ev": 2.58, "above_valence_edge_in_r2scan_ev": 2.52}], "vertical_levels": [{"from_charge": "+3", "to_charge": "+2", "above_valence_edge_in_hse06_ev": 2.78, "below_conduction_edge_in_hse06_ev": 3.23}, {"from_charge": "+2", "to_charge": "+3", "above_valence_edge_in_hse06_ev": 0.25, "below_conduction_edge_in_hse06_ev": 5.76}, {"from_charge": "+2", "to_charge": "+1", "above_valence_edge_in_hse06_ev": 4.19, "below_conduction_edge_in_hse06_ev": 1.82}, {"from_charge": "+1", "to_charge": "+2", "above_valence_edge_in_hse06_ev": 1.78, "below_conduction_edge_in_hse06_ev": 4.23}, {"from_charge": "+1", "to_charge": "0", "above_valence_edge_in_hse06_ev": 5.45, "below_conduction_edge_in_hse06_ev": 0.56}, {"from_charge": "0", "to_charge": "+1", "above_valence_edge_in_hse06_ev": 2.03, "below_conduction_edge_in_hse06_ev": 3.98}], "u_by_charge_in_hse06_ev": {"+2": 1.39, "+1": 0.41}, "states_in_hse06": [{"charge": "+3", "unpaired_electrons": 3, "carriers": "on or beside the defect", "lowest_of_the_charges_tried_at_fermi_levels": "below 1.63 eV", "formation_energy_in_r2scan_ev": -2.29, "correction_included_in_hse06_ev": 2.19, "bonds_of_the_added_Ru": "O at 1.89, O at 1.91, O at 2.10, O at 2.10 Å", "atoms_with_most_spin": [{"atom": "Ru109", "spin": 2.44}, {"atom": "O54", "spin": 0.19, "from_the_added_atom_angstrom": 1.9, "bonds": "Ru at 1.89, Hf at 2.04, Hf at 2.29 Å"}, {"atom": "O34", "spin": 0.19, "from_the_added_atom_angstrom": 1.9, "bonds": "Ru at 1.91, Hf at 2.11, Hf at 2.19 Å"}], "other_minima": [{"uncorrected_energy_over_this_in_hse06_ev": 0.11, "unpaired_electrons": 3}, {"uncorrected_energy_over_this_in_hse06_ev": 0.13, "unpaired_electrons": 1}, {"uncorrected_energy_over_this_in_hse06_ev": 0.56, "unpaired_electrons": 5}], "unpaired_electrons_tried_in_either_method": [1, 3, 5], "starts": {"HSE06": 4, "r²SCAN": 16}, "largest_force_ev_per_angstrom": 0.023, "relaxed_positions_of_atoms_that_moved_over_0.15_angstrom": {"Hf1": [1.98, 1.26, 8.58], "Hf3": [9.71, 8.32, 4.83], "Hf4": [0.21, 4.93, 0.9], "Hf12": [9.56, 2.6, 3.42], "Hf15": [1.02, 7.51, 10.73], "Hf17": [1.16, -0.02, 5.01], "O19": [9.83, 5.52, 2.25], "O21": [1.72, 9.7, 5.36], "O22": [1.2, 10.83, 2.32], "O24": [9.36, 8.01, 2.48], "O25": [11.15, 6.42, -0.27], "O28": [2.44, 1.77, 1.66], "O30": [4.87, 4.74, 3.54], "O31": [7.79, 3.91, 3.74], "O34": [1.08, 1.39, 6.59], "O44": [5.42, 9.23, 5.91], "O45": [0.39, 2.13, 9.31], "O51": [2.0, 1.02, -0.9], "O54": [11.22, 1.62, 4.07], "O57": [3.38, 7.8, 6.98], "O58": [9.53, 10.08, 0.5], "O60": [8.55, 6.84, 0.14], "O62": [2.72, 1.01, 4.27], "O67": [2.7, 6.43, 10.66], "O68": [2.32, 9.14, 11.32], "O76": [10.59, 9.87, 3.8], "O81": [9.31, 6.34, 4.78], "O82": [10.88, 4.15, 4.15], "O85": [7.91, 8.87, 5.07], "O87": [-0.79, 8.95, 6.82], "O90": [1.18, 3.44, 0.16], "Si92": [2.26, 2.27, 0.12], "Si93": [10.4, 5.67, 3.86], "Si98": [8.74, 6.71, 1.74], "Si102": [6.96, 9.73, 6.05], "Ru109": [0.57, 2.95, 5.6]}}, {"charge": "+2", "unpaired_electrons": 2, "carriers": "on or beside the defect", "lowest_of_the_charges_tried_at_fermi_levels": "above 1.63 eV and below 3.02 eV", "formation_energy_in_r2scan_ev": -1.31, "correction_included_in_hse06_ev": 1.15, "bonds_of_the_added_Ru": "O at 2.00, O at 2.06, O at 2.11, O at 2.15 Å", "atoms_with_most_spin": [{"atom": "Ru109", "spin": 1.8}], "other_minima": [{"uncorrected_energy_over_this_in_hse06_ev": 0.1, "unpaired_electrons": 4}], "unpaired_electrons_tried_in_either_method": [0, 2, 4], "starts": {"HSE06": 2, "r²SCAN": 20}, "largest_force_ev_per_angstrom": 0.018, "relaxed_positions_of_atoms_that_moved_over_0.15_angstrom": {"Hf3": [9.73, 8.33, 4.82], "Hf12": [9.68, 2.51, 3.42], "Hf17": [1.18, 0.01, 5.03], "O21": [1.7, 9.65, 5.35], "O24": [9.36, 8.04, 2.45], "O28": [2.45, 1.78, 1.69], "O34": [1.06, 1.27, 6.62], "O44": [5.43, 9.22, 5.89], "O45": [0.41, 2.08, 9.33], "O51": [2.0, 0.96, -0.83], "O54": [11.26, 1.45, 3.93], "O57": [3.38, 7.8, 6.98], "O58": [9.54, 10.09, 0.5], "O62": [2.76, 0.99, 4.28], "O68": [2.33, 9.1, 11.31], "O76": [10.62, 9.86, 3.79], "O82": [10.84, 4.16, 4.06], "O85": [7.94, 8.9, 5.07], "O87": [-0.8, 8.93, 6.83], "O90": [1.17, 3.42, 0.17], "Si92": [2.25, 2.24, 0.14], "Si102": [6.96, 9.73, 6.04], "Ru109": [0.41, 2.91, 5.56]}}, {"charge": "+1", "unpaired_electrons": 1, "carriers": "on or beside the defect", "lowest_of_the_charges_tried_at_fermi_levels": "above 3.02 eV and below 3.43 eV", "formation_energy_in_r2scan_ev": 0.9, "correction_included_in_hse06_ev": 0.41, "bonds_of_the_added_Ru": "O at 2.11, O at 2.13, O at 2.15, O at 2.21 Å", "atoms_with_most_spin": [{"atom": "Ru109", "spin": 0.94}], "other_minima": [{"uncorrected_energy_over_this_in_hse06_ev": 0.16, "unpaired_electrons": 3}], "unpaired_electrons_tried_in_either_method": [1, 3, 5], "starts": {"HSE06": 3, "r²SCAN": 18}, "largest_force_ev_per_angstrom": 0.035, "relaxed_positions_of_atoms_that_moved_over_0.15_angstrom": {"Hf3": [9.76, 8.35, 4.81], "Hf17": [1.13, 0.09, 5.04], "O21": [1.6, 9.65, 5.33], "O24": [9.34, 8.07, 2.42], "O28": [2.53, 1.78, 1.74], "O34": [1.03, 1.2, 6.69], "O44": [5.44, 9.2, 5.86], "O51": [2.0, 0.9, -0.74], "O57": [3.37, 7.82, 6.96], "O62": [2.8, 0.92, 4.31], "O76": [10.6, 9.88, 3.76], "O85": [7.97, 8.94, 5.06], "O87": [-0.82, 8.93, 6.84], "O90": [1.17, 3.38, 0.22], "Si102": [6.97, 9.73, 6.04], "Ru109": [0.36, 2.83, 5.49]}}, {"charge": "0", "unpaired_electrons": 2, "carriers": "on or beside the defect", "lowest_of_the_charges_tried_at_fermi_levels": "above 3.43 eV", "formation_energy_in_r2scan_ev": 3.42, "bonds_of_the_added_Ru": "O at 2.08, O at 2.14, O at 2.56, Hf at 2.61 Å", "atoms_with_most_spin": [{"atom": "Ru109", "spin": 1.91}], "unpaired_electrons_tried_in_either_method": [0, 2, 4], "starts": {"HSE06": 1, "r²SCAN": 20}, "largest_force_ev_per_angstrom": 0.027, "relaxed_positions_of_atoms_that_moved_over_0.15_angstrom": {"Hf3": [9.78, 8.1, 4.84], "Hf9": [10.79, 9.56, 1.87], "Hf12": [10.16, 2.0, 3.29], "Hf15": [1.02, 7.5, 10.75], "Hf17": [1.1, 0.0, 4.97], "O21": [1.8, 9.77, 5.41], "O22": [1.64, 10.47, 2.45], "O24": [9.36, 8.04, 2.48], "O28": [2.39, 1.63, 1.66], "O31": [7.54, 4.09, 3.82], "O32": [6.78, 4.74, 6.42], "O34": [1.13, 1.2, 6.6], "O37": [10.16, -0.25, 8.8], "O39": [8.63, 1.25, 4.18], "O44": [5.47, 9.17, 5.83], "O45": [0.41, 2.05, 9.31], "O47": [10.06, 2.95, 1.35], "O51": [1.99, 0.93, -0.85], "O54": [10.98, 0.32, 2.85], "O57": [3.39, 7.82, 6.97], "O58": [9.5, 9.9, 0.43], "O59": [0.26, 6.83, 3.92], "O62": [2.65, 1.14, 4.24], "O67": [2.72, 6.41, 10.65], "O70": [8.96, 3.48, 5.92], "O74": [6.28, 0.27, 3.68], "O76": [10.73, 9.6, 3.93], "O81": [9.29, 6.13, 4.74], "O82": [10.9, 3.97, 3.84], "O85": [7.98, 8.73, 5.08], "O87": [-0.8, 8.89, 6.85], "O89": [2.61, 7.84, 3.08], "O90": [1.21, 3.4, 0.15], "Si92": [2.25, 2.19, 0.14], "Si93": [10.33, 5.46, 3.74], "Ru109": [0.68, 2.76, 5.29]}}]}